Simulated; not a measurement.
{"formula": "Zr3In7", "space_group": "C2/m", "property": "optical response and colour of a metal", "method": {"name": "r²SCAN", "program": "dft", "known_error": "In our tests on 21 metals, its reflectance near 633 nm missed the measured one by 4 percentage points in the median, but by 19 to 28 in copper, TiN and AuAl₂, and in an earlier test by 38 in VN."}, "notes": ["The spectrum is that of independent particles, without local fields or spin–orbit coupling. The free electrons' damping isn't calculated, but taken as 0.1 eV. The transitions between bands are smeared by 0.1 eV, and their lifetimes, which would smooth peaks and dips, are left out.", "A reflectance is a flat surface's at normal incidence, and the colour is that of its mirror reflection in daylight. They and ε are means over polarisations. The film is free-standing and has that mean ε, and the sunlight is AM1.5G. The sphere is far smaller than the wavelength, and a value for a range is a mean over photon energy.", "The lowest plasmon is taken as the first energy at which ε₁ rises through zero with an ε₂ under 2, or under 5 if that zero is sharp. The strongest peak of energy loss can lie far higher. Over 8 eV ε₁ often grazes zero, so the plasmon can be many eV wide, and another zero could have counted. Its energy hasn't been tested against measurement."], "values": {"unscreened_plasma_energy_of_free_electrons_eV": 3.68, "least_unscreened_plasma_energy_over_polarisations_eV": 3.23, "polarisation_of_plasmon_and_onset": "in the direction in which the crystal conducts best", "lowest_plasmon_eV": 13.12, "interband_onset_eV": null, "reflectance_percent": {"450 nm": 54, "550 nm": 56, "633 nm": 57, "650 nm": 57}, "permittivity_at_633_nm": {"ε1": 1.9, "ε2": 26}, "interband_ε2": {"0.5 eV": 41, "0.75 eV": 42, "1 eV": 35, "1.25 eV": 30, "1.5 eV": 28, "2 eV": 25, "3 eV": 19, "5 eV": 12}, "colour_CIELAB": {"L*": 79, "a*": 0, "b*": 1, "C*": 1}, "sunlight_absorbed_by_an_opaque_piece_percent": 42, "daylight_through_a_10_nm_film_percent": 18, "width_of_hyperbolic_range_eV": 0.0, "absorption_of_a_small_sphere_in_water_um2_per_um3": {"400 to 700 nm": 12, "700 to 1350 nm": 4.3}, "mean_interband_ε2_from_800_to_2500_nm": 35}, "structure": {"cell": {"a": 16.448, "b": 4.326, "c": 6.327, "beta": 99.05}, "sites": [["Zr", "2a", 0, 0, 0], ["Zr", "4i", 0.1884, 0, 0.594], ["In", "2c", 0, 0, 0.5], ["In", "4i", 0.2081, 0, 0.1082], ["In", "4i", 0.3928, 0, 0.7087], ["In", "4i", 0.4049, 0, 0.2037]], "relaxed_in": "r²SCAN", "starting_structure": "a calculated one from the Alexandria database"}, "ground_state": {"method": "r²SCAN", "program": "dft", "energy_above_hull_meV_per_atom": 13, "magnetic_order": "none"}, "notes_on_the_results": {"notes": ["The free electrons' plasma energy is 3.68 eV (4.0 along b, 3.8 along a and 3.2 perpendicular to the ab plane). The plasmon is given for light polarised in the direction in which the crystal conducts best. That polarisation's ε₁ first rises through zero at 0.90 eV, but with an ε₂ of 38 that is too damped to count as a plasmon. The lowest zero that is sharp, or has little loss, is the plasmon at 13.12 eV.", "For light polarised in the direction in which the crystal conducts best, the ε₂ of the transitions between bands is already over 1 at 0.3 eV, the lowest energy that is looked at, so no onset is given. A clear window, in which it stays under 1 just above the plasmon, is looked for only where the plasmon lies under 5 eV.", "At 633 nm, by axis, ε is −0.47 + 25i at 26° from c, 0.58 + 26i along b and 5.6 + 27i at 16° from a. Depending on the polarisation, the reflectance runs from 55 to 58%, a contrast of 2 points by the unrounded values.", "The absorption of a small sphere of it in water has no strong, clear peak between 0.5 and 5 eV, but rises to 43 μm² per μm³ by 5 eV. The sphere's plasmon needs ε₁ near −3.5 and a small ε₂.", "From 0.54 eV to 1.23 eV, ε₁ is negative for one polarisation and positive for another, and that is the widest of several such stretches. But to count as hyperbolic it has to be larger in size than ε₂ in both, and no such range is 0.05 eV wide. Within that stretch it comes nearest at 0.62 eV, where ε is −8.3 + 44i along b and 8.2 + 42i perpendicular to the ab plane."]}, "run_times": {"this_property": ["r²SCAN single point with independent-particle optics (10 atoms, 288 k-points, 144-point k-mesh for the optics, 143 bands, k·p interpolation between the k-points): 42 s on 16 vCPUs (AMD EPYC)."]}}